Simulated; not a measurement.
{"formula": "LaAg2", "space_group": "Imma", "property": "shifts of the vibrations at Γ with pressure", "method": {"name": "harmonic modes at Γ, from force constants by perturbation theory in r²SCAN, in cells with 2% less and more volume, with the shape and atoms relaxed", "program": "The DFT code, with our own scripts for the modes and their slopes", "known_error": "In our only test on a metal, Sb, the slope was nearly twice the measured one, while in 14 insulators without moments, half of 62 measured slopes, all under 10 cm⁻¹ per GPa, were met within 0.4."}, "notes": ["A Grüneisen parameter is −d ln ν/d ln V, and a slope is that times the frequency over the bulk modulus, both at zero pressure and 0 K.", "Under 50 cm⁻¹ neither a Grüneisen parameter nor a slope counts as a value, since a small error in the forces can change them much.", "In our tests, two codes' Grüneisen parameters differed by up to 0.15 for lines above 170 cm⁻¹, and mostly by up to 0.4 for those from 90 to 150, and none under 90 was compared. For a line near 90 cm⁻¹ that pressure softens fast, they were −5.9 and −4.4.", "In our tests on 20 non-magnetic metals in r²SCAN, 1.5 times the k-points along each axis changed the highest line's Grüneisen parameter by 3% or less in 18, and by 10 and 14% in the other two.", "The k-points can move a metal's low modes far: in our tests a denser mesh raised one by half in one metal, and made a large imaginary one real in another."], "caution": "Some of these results are doubtful; see the notes after them.", "structure": {"cell": {"a": 4.805, "b": 7.388, "c": 8.253}, "sites": [["La", "4e", 0, 0.25, 0.0338], ["Ag", "8h", 0, 0.0414, 0.6653]], "relaxed_in": "r²SCAN", "starting_structure": "a calculated one from the Materials Project"}, "values": {"highest_mode_slope_cm-1_per_GPa": 2.9, "highest_mode_gruneisen_parameter": 1.1, "least_gruneisen_parameter_of_modes_from_50_cm-1": 0.1, "modes": [{"frequency_cm-1": 42, "symmetry": "Ag", "allowed_in": "Raman", "gruneisen_parameter": null, "slope_cm-1_per_GPa": null, "kinetic_energy_and_motion": "Ag 59%, La 41%"}, {"frequency_cm-1": 65, "symmetry": "B1g", "allowed_in": "Raman", "gruneisen_parameter": 1.0, "slope_cm-1_per_GPa": 1.2, "kinetic_energy_and_motion": "Ag 100%"}, {"frequency_cm-1": 68, "symmetry": "B3g", "allowed_in": "Raman", "gruneisen_parameter": 0.5, "slope_cm-1_per_GPa": 0.6, "kinetic_energy_and_motion": "Ag 97%"}, {"frequency_cm-1": 72, "symmetry": "B1u", "allowed_in": "infrared", "gruneisen_parameter": 5.1, "slope_cm-1_per_GPa": 6.4, "kinetic_energy_and_motion": "Ag 96%"}, {"frequency_cm-1": 77, "symmetry": "B2g", "allowed_in": "Raman", "gruneisen_parameter": 1.3, "slope_cm-1_per_GPa": 1.7, "kinetic_energy_and_motion": "La 99%"}, {"frequency_cm-1": 90, "symmetry": "B2u", "allowed_in": "infrared", "gruneisen_parameter": 1.1, "slope_cm-1_per_GPa": 1.7, "kinetic_energy_and_motion": "Ag 59%, La 41%"}, {"frequency_cm-1": 91, "symmetry": "B3g", "allowed_in": "Raman", "gruneisen_parameter": 0.1, "slope_cm-1_per_GPa": 0.1, "kinetic_energy_and_motion": "La 71%, Ag 29%"}, {"frequency_cm-1": 104, "symmetry": "B3u", "allowed_in": "infrared", "gruneisen_parameter": 1.9, "slope_cm-1_per_GPa": 3.4, "kinetic_energy_and_motion": "La 61%, Ag 39%"}, {"frequency_cm-1": 104, "symmetry": "Ag", "allowed_in": "Raman", "gruneisen_parameter": 3.2, "slope_cm-1_per_GPa": 5.9, "kinetic_energy_and_motion": "La 59%, Ag 41%"}, {"frequency_cm-1": 104, "symmetry": "B1u", "allowed_in": "infrared", "gruneisen_parameter": 2.1, "slope_cm-1_per_GPa": 3.9, "kinetic_energy_and_motion": "La 57%, Ag 43%"}, {"frequency_cm-1": 109, "symmetry": "B2u", "allowed_in": "infrared", "gruneisen_parameter": 1.4, "slope_cm-1_per_GPa": 2.8, "kinetic_energy_and_motion": "Ag 80%, La 20%"}, {"frequency_cm-1": 136, "symmetry": "B3g", "allowed_in": "Raman", "gruneisen_parameter": 1.6, "slope_cm-1_per_GPa": 3.8, "kinetic_energy_and_motion": "Ag 74%, La 26%"}, {"frequency_cm-1": 142, "symmetry": "Ag", "allowed_in": "Raman", "gruneisen_parameter": 1.2, "slope_cm-1_per_GPa": 3.1, "kinetic_energy_and_motion": "Ag 100%"}, {"frequency_cm-1": 148, "symmetry": "B2g", "allowed_in": "Raman", "gruneisen_parameter": 1.1, "slope_cm-1_per_GPa": 2.9, "kinetic_energy_and_motion": "Ag 99%"}, {"frequency_cm-1": 151, "symmetry": "Au", "allowed_in": "neither Raman nor infrared", "gruneisen_parameter": 1.1, "slope_cm-1_per_GPa": 2.9, "kinetic_energy_and_motion": "Ag 100%"}], "bulk_modulus_GPa": 57, "percent_change_of_axes_for_1_percent_of_volume": {"a": 0.06, "b": 0.71, "c": 0.23}}, "ground_state": {"method": "r²SCAN", "program": "dft", "energy_above_hull_meV_per_atom": 0, "magnetic_order": "none"}, "notes_on_the_results": {"notes": ["If it's really a metal, free electrons largely hide the infrared lines.", "A separate calculation of its harmonic spectrum, by frozen waves, found no imaginary mode at its own wavevectors.", "The remaining notes are on the crystal's structure and ground state.", "Learned potentials relaxed some other structures of this formula and put them higher, and DFT didn't calculate them, so one may still be lower."]}, "run_times": {"this_property": ["r²SCAN relaxation in a fixed cell, 8 runs (6 atoms, 576 k-points): from 10 s (1 step) to 16 s (4 steps) on 16 vCPUs (AMD EPYC), summing to 1.7 min.", "r²SCAN DFPT Γ-point phonons with their ground state, 3 runs (6 atoms, 576 k-points): 6.0 to 6.5 min each on 16 vCPUs (AMD EPYC), summing to 18 min.", "Together these used 5.4 vCPU-hours."]}}